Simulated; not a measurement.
{"formula": "AcAg2Zn3", "space_group": "P6/mmm", "property": "relaxed structure and formation energy", "method": {"name": "r²SCAN", "program": "dft", "known_error": "On alloys and other crystals with few anions or none in our tests, it missed measured formation enthalpies by 0.05 eV per atom and volumes by 1.5% on average."}, "notes": ["A learned potential took the relaxation's first steps, and DFT finished it. No distortion of lower symmetry was looked for, except any that an order of spins or orbitals brings, so the crystal may be unstable against one.", "The values with spin–orbit coupling rest on a further run, with no atom moved. All the others leave it out.", "The hull is built from a list of measured and predicted phases of these elements, in the same method. Most of those were relaxed by a learned potential and then loosely by DFT, which in a few left the potential's cell as it was.", "In our tests the cohesive energies of 22 transition metals missed by 0.4 eV per atom on average, and a compound carries its elements' errors in proportion.", "The states at the Fermi level are averaged over about 0.1 eV.", "The formation energy is relative to fcc Ac, fcc Ag and hcp Zn.", "Our list of phases has no other structure of this formula, so none was compared.", "Actinium has no stable isotope, so this crystal is radioactive."], "structure": {"cell": {"a": 5.593, "c": 4.467}, "sites": [["Ac", "1a", 0, 0, 0], ["Ag", "2c", "1/3", "2/3", 0], ["Zn", "3g", 0.5, 0, 0.5]], "relaxed_in": "r²SCAN", "before_relaxation": {"source": "a guess, made by putting other elements into another crystal's structure, and relaxing or resizing it with learned potentials", "space_group": "P6/mmm", "cell": {"a": 5.618, "c": 4.438}, "sites": [["Ac", "1a", 0, 0, 0], ["Ag", "2c", "1/3", "2/3", 0], ["Zn", "3g", 0.5, 0, 0.5]]}}, "values": {"formation_energy_eV_per_atom": -0.261, "energy_above_hull_meV_per_atom": 2, "cohesive_energy_eV_per_atom": 2.54, "band_gap_eV": 0.0, "states_at_fermi_level_per_eV_per_atom": 0.5, "unenhanced_sommerfeld_coefficient_mJ_per_K2_per_mol_of_atoms": 1.18, "density_g_per_cm3": 8.77, "volume_Å3_per_atom": 20.17, "magnetic_order": "none", "formation_energy_with_spin_orbit_eV_per_atom": -0.263, "band_gap_with_spin_orbit_eV": 0.0, "states_at_fermi_level_with_spin_orbit_per_eV_per_atom": 0.5, "dimensions_of_bonding": 3, "is_polar": false, "nearest_neighbours_Å": {"Ag–Zn": 2.76, "Ac–Ag": 3.23}, "neighbours": {"Ac": "6 Ag at 3.23 Å and 12 Zn at 3.58 Å", "Ag": "6 Zn at 2.76 Å, 3 Ac at 3.23 Å and 3 Ag at 3.23 Å", "Zn": "4 Ag at 2.76 Å, 4 Zn at 2.80 Å and 4 Ac at 3.58 Å [icosahedron]"}, "lowest_mixture_of_other_formulas": [{"formula": "AcAg3", "space_group": "Cmcm", "share_of_atoms": 0.444, "formation_energy_eV_per_atom": -0.262, "structure_is_from": "OQMD"}, {"formula": "AcZn13", "space_group": "Fm-3c", "share_of_atoms": 0.432, "formation_energy_eV_per_atom": -0.244, "structure_is_by_analogy": true}, {"formula": "AcZn4", "space_group": "Cmcm", "share_of_atoms": 0.123, "formation_energy_eV_per_atom": -0.332, "structure_is_by_analogy": true}], "energy_above_that_mixture_meV_per_atom": 2}, "notes_on_the_results": {"notes": ["The relaxed crystal is itself among the listed phases, one built by analogy with a form of PrAg₂Zn₃.", "No lower state came from starting with parallel spins."]}, "run_times": {"relaxation_and_ground_state": ["The learned potential PET-MAD, first guess at the structure, which DFT may not use (6 atoms): 13 s on 4 vCPUs (AMD EPYC).", "r²SCAN single point, 5 runs (6 atoms): from 6 s (392 k-points, light settings) to 27 s (392 k-points, spin-polarised, light settings) on 4 vCPUs (Intel Xeon), summing to 96 s.", "r²SCAN relaxation (6 atoms, 441 k-points, 6 steps): 63 s on 4 vCPUs (Intel Xeon).", "r²SCAN single point with band energies (6 atoms, 441 k-points, bands at 166 k-points): 20 s on 4 vCPUs (Intel Xeon).", "r²SCAN single point with density of states (6 atoms, 189 k-points, 1,512-point k-mesh for the density of states): 28 s on 4 vCPUs (Intel Xeon).", "r²SCAN+SOC single point with density of states (6 atoms, 189 k-points, 1,512-point k-mesh for the density of states): 21 s on 16 vCPUs (AMD EPYC).", "Together these used 20 vCPU-minutes."]}}